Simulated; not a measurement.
{"material": "amorphous TiO₂", "defect": "La in place of Ti", "method": "These results are calculated by density functional theory, in the hybrid HSE06 unless a key names another functional. The film is modelled by 6 periodic cells, with no surface, which were chosen from 8 for a low energy and a wide gap. First the learned potential PET-MAD-S 1.6 quenched them from the melt at about 50 K/ps, with springs to keep hot anions from pairing. r²SCAN then aged each by keeping whichever of over 100 local disturbances lowered it, and r²SCAN+rVV10 relaxed it to zero stress. Plain r²SCAN then relaxed its atoms once more. Each site is a random Ti atom of a cell. The film only relaxes about the defect, and isn't melted or annealed with it, so an impurity that was there during growth may be bonded otherwise. Our plane-wave PAW DFT code relaxed each charge at fixed volume and spin, first in r²SCAN (500 eV) from distorted starts and from the neighbouring charges' structures, and then in HSE06 (450 eV) from the best of those, at Γ. Spin–orbit coupling and zero-point motion are left out. Charged cells have Kumagai and Oba's correction, and vertical levels that of Gake et al., both in our own code, with the film's dielectric constants from perturbation theory in r²SCAN, at Γ in one to three of its cells.", "known_error": "In our tests, mostly on vacancies, H and main-group guests in oxides and nitrides, a site's thermodynamic level in HSE06 moved by 0.05 eV in VASP at the same structures (root mean square), by 0.2 in a cell four times as large, and by 0.2 with 60% more starts, which moved a mean of six sites by 0.1. Most hardly moved, and a few by 1 eV or more. Those starts moved HSE06's vertical levels by 0.4 eV, and formation energies in both HSE06 and r²SCAN by 0.2, apart from two sites in Si₃N₄. Where we compared them, HSE06's gaps of such cells lay from about 1.5 eV under measured ones (SiO₂ and AlN) to about 1 over (Nb₂O₅), so whether a level near an edge is in a real film's gap isn't settled.", "check_against_measurements": "In HSE06, eleven vertical levels in amorphous oxides were 0.9 eV from measured absorption, photoemission and detrapping energies (root mean square), which misses our bar of 0.6, though an absorption also has the attraction that these leave out. The error in a change was 1.2 eV, against 2.1 for predicting none. HSE06's thermodynamic levels in two silicate glasses failed against redox potentials in melts: under 80% of pairs were in order, and changes were worse than predicting none. A melt compensates each charge and these cells don't, and the errors follow the defect's charge, by about 1 eV for each unit.", "definitions": "A level is the Fermi level at which two relaxed charges are equal in energy, whatever barrier lies between them. A vertical level keeps the atoms of its first charge, and has no attraction between electron and hole. Each method's edges are its own highest filled and lowest empty levels of the same cell with nothing added. They can be tail states, and they and the film's own traps can lie on the miscoordinated atoms that a fast quench leaves. U is the level at which a charge gains an electron less that at which it loses one. It is given only at sites where every carrier is on or beside the defect, and the spin on the La changes in both steps with no bond between anions made or broken, so its mean needn't be the difference of the mean levels. A carrier counts as spread if under about half of it lies in a sphere of 15 atoms' volume. So small a cell can't hold a shallow, hydrogen-like state. A state with no unpaired electron is spin-restricted. Each method has its own state of each charge, which is the lowest that it found, except that one with a spread carrier has to be 0.7 eV lower to count, and one with a carrier trapped elsewhere 0.5 eV. Charges that weren't tried can be lower, as the film itself can trap further carriers. A bond is any contact within 0.45 Å of the covalent radii's sum that no third atom bridges at over 80°. Formation energies have the Fermi level at the method's own valence edge, and exchange atoms with double hcp La and ω-Ti. They leave out what the glass itself gained, where undoing the defect shows a gain. If the La held all the change, its formal valence would be the charge plus 4.", "charges_tried": ["0", "−1"], "sites": 6, "levels": [{"charges": "0/−1", "above_valence_edge_in_hse06_ev": {"mean": 1.13, "standard_deviation": 0.15, "sites": 6}, "below_conduction_edge_in_hse06_ev": {"mean": 3.11, "standard_deviation": 0.17, "sites": 6}, "above_valence_edge_by_site_in_hse06_ev": [1.13, 0.9, 1.11, 1.35, 1.06, 1.21], "above_valence_edge_where_all_carriers_are_on_or_beside_the_defect_in_hse06_ev": {"mean": 1.11, "standard_deviation": 0.16, "sites": 5}, "above_valence_edge_in_r2scan_ev": {"mean": 0.4, "standard_deviation": 0.2, "sites": 6}, "notes_on_hse06": ["At 5 of the 6 sites the spin changes on the atoms beside the La, and hardly on the La itself.", "At 1 of the 6 sites a carrier lies mainly on the film's atoms beyond the defect's first neighbours at charge 0, in a trap that the film has anyway or that the defect made."]}], "vertical_levels": [{"from_charge": "0", "to_charge": "−1", "above_valence_edge_in_hse06_ev": {"mean": 2.79, "standard_deviation": 0.32, "sites": 5}, "below_conduction_edge_in_hse06_ev": {"mean": 1.46, "standard_deviation": 0.33, "sites": 5}, "above_valence_edge_by_site_in_hse06_ev": [2.88, 2.28, 2.91, 3.13, 2.78, null], "notes_on_hse06": ["At 1 of the 6 sites there is no value, as a carrier lay away from the defect, the orbital nearest the gap wasn't the defect's, the changed state wasn't found on it, or a calculation failed. The mean leaves such sites out."]}, {"from_charge": "−1", "to_charge": "0", "above_valence_edge_in_hse06_ev": {"mean": 0.2, "sites": 1}, "below_conduction_edge_in_hse06_ev": {"mean": 4.03, "sites": 1}, "above_valence_edge_by_site_in_hse06_ev": [null, null, null, 0.2, null, null], "notes_on_hse06": ["At 5 of the 6 sites there is no value, as a carrier lay away from the defect, the orbital nearest the gap wasn't the defect's, the changed state wasn't found on it, or a calculation failed. The mean leaves such sites out."]}], "states_in_hse06": [{"charge": "0", "sites_by_where_its_carriers_lie": {"on or beside the defect": 5, "some trapped elsewhere in the film": 1}, "sites_where_it_is_the_lowest_of_the_charges_tried_somewhere_in_the_gap": 6, "sites_by_unpaired_electrons": {"1": 6}, "sites_by_element_with_most_spin": {"O": 6}, "the_guests_spin_and_bonds_are_of": "the 5 of these sites with no carrier elsewhere", "spin_on_the_added_La_where_the_state_has_unpaired_electrons": {"mean": 0.0, "standard_deviation": 0.0, "sites": 5}, "bonds_of_the_added_La": {"O": {"mean_number": 8.0, "mean_length_angstrom": 2.51}}, "formation_energy_in_r2scan_ev": {"mean": 1.75, "standard_deviation": 0.88, "sites": 6}}, {"charge": "−1", "sites_where_it_is_the_lowest_of_the_charges_tried_somewhere_in_the_gap": 6, "sites_by_unpaired_electrons": {"0": 6}, "bonds_of_the_added_La": {"O": {"mean_number": 7.7, "mean_length_angstrom": 2.48}}, "formation_energy_in_r2scan_ev": {"mean": 2.14, "standard_deviation": 0.81, "sites": 6}}], "film": {"cells": 6, "atoms_in_a_cell": {"O": 72, "Ti": 36}, "atoms_of_all_its_cells_by_number_of_bonds_in_r2scan": {"O": {"2": 92, "3": 292, "4": 48}, "Ti": {"4": 3, "5": 57, "6": 137, "7": 19}}, "density_in_r2scan_rvv10_g_per_cm3": 3.85, "static_dielectric_constant_in_r2scan": 33.0, "electronic_dielectric_constant_in_r2scan": 5.6, "gap_in_hse06_ev": 4.24, "gap_in_r2scan_ev": 2.98, "cells_found_to_trap_one_hole_stably_with_nothing_added_in_hse06": "6 of 6", "level_of_that_hole_above_valence_edge_in_hse06_ev": {"mean": 1.12, "standard_deviation": 0.08, "sites": 6}, "cells_found_to_trap_one_electron_stably_with_nothing_added_in_hse06": "6 of 6", "level_of_that_electron_above_valence_edge_in_hse06_ev": {"mean": 3.54, "standard_deviation": 0.08, "sites": 6}}, "run_times": ["a batch of r²SCAN relaxations in our DFT code, 65 runs (108 atoms): 12 to 674 s each on 16 vCPUs (AMD EPYC, Intel Xeon).", "a batch of HSE06 relaxations in our DFT code, 29 runs (108 atoms): 41 to 1,143 s each on 16 vCPUs (AMD EPYC, Intel Xeon).", "a batch of HSE06 single points in our DFT code, 5 runs (108 atoms): 42 to 123 s each on 16 vCPUs (AMD EPYC)."]}